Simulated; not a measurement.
{"material": "amorphous Ge₃₇Sb₃₃Se₃₀", "family": "selector and phase-change alloys", "design": {"base": "Ge", "second": "Se", "second_percent": 30, "third": "Sb", "third_percent": 33, "fourth": null, "fourth_percent": 0}, "nominal_atomic_percent": {"Ge": 37.0, "Sb": 33.0, "Se": 30.0}, "method": "One cell of this glass, which learned potentials quenched from the melt and DFT then relaxed. One cell's values scatter about the glass's. The melts were cooled under a load, which was chosen to bring six trial glasses near their measured densities. So fast a quench leaves more disorder than a real glass has, and the composition may really crystallise or unmix. The cells were relaxed in r²SCAN+rVV10 at one k-point, without spin, first by VASP and then more tightly by our DFT code, which moved this cell's atoms by up to 0.06 Å. The density, the neighbours, the spectrum and HSE06's levels are our DFT code's, of the cells as it left them. The moduli, the formation energy and any dielectric constant are VASP's, of the cells as VASP had left them. A cell counts as relaxed if no force is over 0.15 eV/Å. A learned potential proposes how the ions follow a strain or a field, and directions in which it slides are pinned. That can leave one cell's modulus a fifth too high. The moduli are Voigt's averages, an upper bound. Neighbours are counted within 0.4 Å of the sum of their covalent radii but not across four-membered rings, and their means are over the atoms. The mean bond length averages each kind of bond's median. The formation energy is from the elements' crystals and molecules, whose runs had their own cutoff and k-meshes, with no correction. The electrons' responses are plain r²SCAN's. The spectrum is our DFT code's, of independent electrons on a 2×2×2 mesh, with the empty bands raised by HSE06's shift. Tauc's line is fitted where α is 100,000 to 400,000 per cm. The index is at 1550 nm, from that spectrum alone. The index leaves out the defects' absorption, below the Tauc gap or under 0.25 eV in r²SCAN. A nearly gapless cell's index can be a fifth from the others'. In plain r²SCAN this cell's gap is 0.31 eV at Γ, but 0.02 eV on the spectrum's mesh, so a gap at Γ overstates its band gap.", "check_against_measurements": {"summary": "Against measurements on chalcogenide films and glasses, this method's mean error, and its root-mean-square error in a change, were: density 3% low and 4% (32 cases, and 1 with no value); Young's modulus 14% low and 20% (32 cases); index 7% high and 11% (18 cases); dielectric constant κ 4% high and 24% (8 cases, and 2 with no value); Tauc gap 22% low and 29% (27 cases). Over amorphous materials of all sorts, they were 1% high and 2% for 50 bond lengths, and 1% high and 13% for 53 coordination numbers. Between like materials the Tauc gap did no better than predicting no change. There were too few cases to judge dielectric constant κ. No formation energy or thermal conductivity was compared. The check didn't have our DFT code's relaxation, spectra and levels, so the errors with those are untested.", "properties": {"density": {"bar": "met", "least_change_taken_as_resolved": "10%"}, "Young's modulus": {"bar": "missed, with an error in a change of 20%, against a bar of 13% and 44% for predicting no change", "least_change_taken_as_resolved": "22%"}, "refractive index": {"bar": "missed, with an error in a change of 11%, against a bar of 3.5% and 22% for predicting no change", "least_change_taken_as_resolved": "13%"}, "mean bond length": {"bar": "missed, with an error in a change of 2.7% among films, against a bar of 2% and 22% for predicting no change", "least_change_taken_as_resolved": "4%"}, "mean coordination number": {"bar": "missed, with an error in a change of 13% (15% among films), against a bar of 10% and 69% for predicting no change", "least_change_taken_as_resolved": "17%"}}, "failed": {"Tauc gap, between like materials": "an error in a change of 29%, against a bar of 9% and 24% for predicting no change"}}, "atoms_in_the_cell": {"Ge": 36, "Sb": 32, "Se": 29}, "density_g_per_cm3": 5.439, "youngs_modulus_gpa": null, "mean_coordination": 3.216, "mean_bond_length_angstrom": 2.615, "formation_energy_ev_per_atom": -0.003, "refractive_index": 4.787, "tauc_gap_ev": 0.273, "bulk_modulus_gpa": null, "shear_modulus_gpa": null, "hse06_gap_between_levels_at_gamma_ev": 0.434, "failures": ["It gave no response to a field. As VASP had left it, its gap in r²SCAN is under 0.25 eV, which is too narrow for a finite field."], "structure_from_the_learned_potential": {"cubic_cell_side_angstrom": 13.863, "positions_angstrom": {"Ge": [[2.687, 6.358, 12.998], [9.905, 13.379, 13.335], [7.708, 2.721, 12.045], [9.593, 5.706, 3.133], [12.698, 10.31, 7.902], [0.313, 13.058, 8.913], [9.623, 1.136, 11.502], [7.226, 11.616, 10.461], [8.588, 7.985, 11.552], [9.188, 9.393, 13.658], [8.274, 3.836, 4.067], [1.608, 8.567, 9.179], [0.167, 4.042, 0.339], [10.58, 10.135, 2.036], [7.927, 4.035, 0.218], [11.703, 2.314, 4.421], [12.52, 4.537, 5.138], [1.488, 1.878, 0.147], [13.021, 10.436, 13.188], [10.152, 12.965, 7.432], [12.708, 13.619, 1.911], [0.555, 10.101, 11.126], [5.463, 1.616, 12.614], [13.181, 0.438, 5.33], [3.568, 9.556, 10.773], [11.68, 3.375, 0.235], [8.255, 11.59, 12.871], [11.298, 1.723, 2.034], [4.293, 13.704, 7.288], [6.382, 8.178, 8.903], [8.047, 7.654, 3.274], [1.897, 6.766, 1.549], [8.778, 13.545, 9.556], [5.302, 1.18, 9.107], [12.341, 12.816, 13.526], [6.139, 4.959, 4.599]], "Sb": [[11.86, 2.646, 11.522], [0.149, 4.733, 8.769], [3.021, 9.049, 6.891], [4.323, 3.605, 9.631], [0.01, 0.562, 12.038], [6.174, 7.566, 5.146], [5.788, 5.668, 0.247], [0.707, 10.649, 3.79], [1.862, 1.002, 6.798], [10.117, 5.937, 10.678], [2.764, 12.632, 3.25], [7.593, 4.497, 9.978], [1.095, 7.877, 5.088], [12.055, 12.044, 3.928], [4.846, 10.469, 0.665], [3.996, 0.989, 0.948], [4.201, 6.533, 7.794], [7.11, 2.382, 2.134], [0.33, 9.096, 1.382], [6.949, 8.176, 0.999], [11.198, 4.409, 7.472], [10.329, 7.111, 7.982], [11.411, 6.89, 4.682], [2.643, 12.369, 0.359], [1.696, 2.348, 9.344], [1.077, 4.996, 6.051], [6.671, 12.173, 4.415], [9.502, 2.352, 5.928], [10.096, 5.531, 0.458], [5.058, 11.27, 8.298], [2.675, 2.944, 4.836], [4.79, 3.765, 6.505]], "Se": [[9.232, 0.518, 1.676], [3.135, 7.517, 3.467], [6.769, 12.236, 0.795], [2.323, 11.742, 10.844], [5.624, 9.947, 11.971], [10.65, 10.651, 6.825], [7.631, 6.665, 7.266], [11.338, 8.907, 12.49], [2.382, 6.306, 9.718], [5.111, 13.683, 11.064], [9.318, 13.536, 5.25], [12.468, 11.473, 9.987], [8.598, 9.565, 9.691], [4.575, 10.704, 3.76], [11.924, 7.995, 2.2], [0.296, 5.713, 12.53], [12.181, 0.475, 7.619], [2.426, 8.844, 12.878], [4.981, 4.4, 2.525], [9.054, 9.72, 3.86], [6.427, 6.715, 11.045], [7.015, 10.881, 6.675], [0.551, 5.043, 2.471], [0.733, 11.406, 7.004], [7.597, 1.485, 8.476], [0.792, 1.055, 2.398], [13.17, 7.985, 8.112], [5.471, 0.48, 5.307], [3.815, 3.306, 12.158]]}}, "structure_relaxed_by_dft": {"cubic_cell_side_angstrom": 13.902, "positions_angstrom": {"Ge": [[2.584, 6.313, 13.022], [9.834, 13.399, 13.416], [7.813, 2.72, 12.128], [9.702, 5.695, 3.067], [12.647, 10.375, 7.977], [0.28, 13.1, 8.99], [9.661, 1.08, 11.545], [7.165, 11.652, 10.541], [8.59, 7.976, 11.568], [9.148, 9.331, 13.704], [8.321, 3.903, 4.031], [1.59, 8.637, 9.043], [0.123, 3.988, 0.352], [10.55, 10.256, 2.004], [7.955, 4.077, 0.255], [11.691, 2.322, 4.511], [12.639, 4.551, 5.109], [1.411, 1.851, 0.126], [12.993, 10.53, 13.234], [10.234, 13.116, 7.416], [12.662, 13.706, 2.005], [0.365, 10.034, 11.121], [5.55, 1.639, 12.681], [13.285, 0.476, 5.367], [3.477, 9.573, 10.737], [11.669, 3.325, 0.248], [8.198, 11.556, 12.95], [11.256, 1.765, 2.102], [4.472, 13.754, 7.316], [6.364, 8.101, 8.917], [8.158, 7.631, 3.253], [1.85, 6.792, 1.515], [8.84, 13.51, 9.581], [5.427, 1.202, 9.159], [12.262, 12.855, 13.672], [6.144, 4.962, 4.527]], "Sb": [[11.88, 2.591, 11.588], [0.373, 4.639, 8.8], [3.194, 9.063, 6.844], [4.486, 3.668, 9.685], [13.824, 0.5, 12.123], [6.306, 7.565, 5.138], [5.779, 5.706, 0.238], [0.649, 10.718, 3.715], [1.965, 0.922, 6.969], [10.216, 6.019, 10.669], [2.854, 12.548, 3.338], [7.744, 4.472, 10.04], [1.249, 8.108, 4.939], [11.946, 12.217, 4.107], [4.748, 10.452, 0.624], [3.927, 1.043, 0.924], [4.194, 6.516, 7.732], [7.129, 2.38, 2.158], [0.247, 9.133, 1.357], [6.852, 8.169, 1.092], [11.172, 4.552, 7.365], [10.277, 7.218, 7.944], [11.431, 6.853, 4.689], [2.624, 12.446, 0.424], [1.928, 2.324, 9.499], [1.162, 5.019, 6.021], [6.798, 12.184, 4.42], [9.469, 2.599, 5.996], [10.166, 5.538, 0.387], [5.174, 11.299, 8.275], [2.666, 2.851, 4.967], [4.866, 3.743, 6.51]], "Se": [[9.212, 0.482, 1.734], [3.219, 7.61, 3.298], [6.636, 12.279, 0.725], [2.202, 11.687, 10.913], [5.526, 9.869, 11.993], [10.654, 10.76, 6.84], [7.628, 6.552, 7.276], [11.366, 8.925, 12.559], [2.367, 6.267, 9.642], [5.087, 13.781, 11.123], [9.529, 13.585, 5.137], [12.376, 11.584, 10.031], [8.537, 9.577, 9.731], [4.696, 10.678, 3.768], [11.902, 8.08, 2.207], [0.198, 5.631, 12.548], [12.246, 0.594, 7.655], [2.301, 8.767, 12.818], [4.935, 4.381, 2.493], [9.077, 9.745, 3.851], [6.442, 6.654, 11.09], [7.23, 11.03, 6.731], [0.604, 5.003, 2.474], [0.69, 11.406, 7.128], [7.705, 1.513, 8.558], [0.787, 1.04, 2.401], [13.087, 8.056, 8.048], [5.6, 0.47, 5.281], [4.006, 3.435, 12.247]]}}, "structure_as_vasp_had_left_it": {"cubic_cell_side_angstrom": 13.912, "positions_angstrom": {"Ge": [[2.592, 6.31, 13.028], [9.841, 13.413, 13.419], [7.818, 2.726, 12.123], [9.713, 5.696, 3.068], [12.667, 10.39, 7.986], [0.294, 13.111, 9.032], [9.669, 1.086, 11.542], [7.163, 11.66, 10.543], [8.595, 7.983, 11.578], [9.157, 9.348, 13.716], [8.326, 3.9, 4.034], [1.598, 8.634, 9.063], [0.123, 3.993, 0.359], [10.557, 10.279, 2.02], [7.968, 4.083, 0.242], [11.698, 2.322, 4.515], [12.635, 4.55, 5.135], [1.432, 1.863, 0.131], [12.999, 10.529, 13.251], [10.242, 13.126, 7.43], [12.681, 13.708, 1.999], [0.375, 10.026, 11.145], [5.555, 1.639, 12.678], [13.286, 0.469, 5.38], [3.487, 9.582, 10.75], [11.679, 3.322, 0.244], [8.2, 11.569, 12.952], [11.267, 1.759, 2.103], [4.449, 13.748, 7.291], [6.382, 8.113, 8.907], [8.165, 7.637, 3.257], [1.851, 6.793, 1.521], [8.838, 13.521, 9.583], [5.407, 1.186, 9.146], [12.274, 12.865, 13.669], [6.147, 4.967, 4.523]], "Sb": [[11.895, 2.599, 11.585], [0.35, 4.655, 8.821], [3.187, 9.076, 6.856], [4.48, 3.665, 9.677], [13.848, 0.507, 12.126], [6.303, 7.576, 5.142], [5.785, 5.714, 0.214], [0.666, 10.726, 3.737], [1.941, 0.938, 6.921], [10.227, 6.013, 10.698], [2.86, 12.581, 3.34], [7.747, 4.48, 10.031], [1.233, 8.083, 4.959], [11.979, 12.197, 4.092], [4.747, 10.458, 0.633], [3.951, 1.042, 0.93], [4.205, 6.523, 7.738], [7.13, 2.384, 2.147], [0.248, 9.139, 1.371], [6.862, 8.181, 1.088], [11.186, 4.526, 7.411], [10.308, 7.215, 7.957], [11.421, 6.858, 4.716], [2.622, 12.459, 0.419], [1.91, 2.319, 9.479], [1.152, 5.034, 6.035], [6.813, 12.19, 4.409], [9.466, 2.572, 6.002], [10.184, 5.549, 0.376], [5.168, 11.297, 8.267], [2.662, 2.883, 4.935], [4.862, 3.743, 6.507]], "Se": [[9.217, 0.48, 1.735], [3.215, 7.608, 3.317], [6.639, 12.289, 0.728], [2.2, 11.699, 10.937], [5.533, 9.87, 12.007], [10.667, 10.771, 6.847], [7.647, 6.56, 7.266], [11.374, 8.916, 12.575], [2.38, 6.269, 9.656], [5.09, 13.781, 11.126], [9.532, 13.612, 5.155], [12.387, 11.589, 10.046], [8.551, 9.578, 9.732], [4.696, 10.691, 3.768], [11.908, 8.104, 2.244], [0.196, 5.637, 12.559], [12.255, 0.595, 7.674], [2.308, 8.773, 12.835], [4.945, 4.387, 2.478], [9.077, 9.758, 3.865], [6.444, 6.659, 11.087], [7.236, 11.035, 6.727], [0.569, 5.026, 2.484], [0.709, 11.419, 7.144], [7.692, 1.511, 8.555], [0.793, 1.041, 2.407], [13.1, 8.065, 8.051], [5.607, 0.47, 5.271], [3.991, 3.423, 12.242]]}}, "notes_on_the_results": {"why_null": "Values of youngs_modulus_gpa, bulk_modulus_gpa and shear_modulus_gpa that aren't known to be sound are left out."}, "run_times": ["melt and quench on a learned NEP in LAMMPS, and an anneal on PET-MAD-S 1.6, 6 runs (97 to 103 atoms): 956 to 1,255 s each on 4 vCPUs (AMD EPYC).", "r²SCAN+rVV10 relaxation in our DFT code, 6 runs (97 to 103 atoms): 68 to 163 s each on 8 vCPUs (AMD EPYC, Intel Xeon).", "r²SCAN optical spectrum and HSE06 levels in our DFT code, 6 runs (97 to 103 atoms): 119 to 156 s each on 16 vCPUs (AMD EPYC, Intel Xeon)."]}